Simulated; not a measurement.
{"formula": "Ba3InRhO6", "space_group": "R-3c", "property": "Seebeck coefficient against doping and temperature", "of": {"carriers": "electrons"}, "method": {"name": "Boltzmann equation at a constant relaxation time, on r²SCAN's bands with spin–orbit coupling", "program": "The DFT code and BoltzTraP2 26.3.1", "known_error": "In our only tests with gaps over 1 eV in r²SCAN, on three oxides and TiCoSb, whose gaps reach 2.2 eV, it fell short of all 14 measured coefficients, typically by a third."}, "notes": ["BoltzTraP2 interpolated the bands from 129 k-points that symmetry leaves distinct, and misses further points near the edges by about 1 meV.", "Each mass is that of one parabolic band with as many electrons and the same conductivity or Seebeck coefficient.", "The values without an axis are for grains of all orientations side by side.", "While one sign of carrier conducts, the coefficient depends on how the relaxation time changes with energy, and not on its length. The second set of values has scattering in proportion to the density of states, which in doped crystals missed measurements by more, nearly always falling short, and sometimes had the wrong sign.", "The highest power factor is sought among the dopings of 10¹⁷ to 10²¹ per cm³ that give the coefficient the carriers' own sign, and leave the Fermi level within 0.5 eV of the gap.", "Doping only moves the Fermi level in the static crystal's bands, which is crude at 10²¹ per cm³. Phonon drag and polarons are left out, and whether the crystal can be so doped or so heated isn't calculated.", "The remaining notes are on the crystal's structure and ground state.", "The gap of an oxide of Zn, Cd, In or tetravalent Sn in r²SCAN is often half the real one."], "structure": {"cell": {"a": 10.16, "c": 11.635}, "sites": [["Ba", "18e", 0.3678, 0, 0.25], ["In", "6a", 0, 0, 0.25], ["Rh", "6b", 0, 0, 0], ["O", "36f", 0.018, 0.1647, 0.3843]], "relaxed_in": "r²SCAN", "starting_structure": "a guess, made by putting other elements into another crystal's structure, and relaxing or resizing it with learned potentials"}, "values": {"net_doping_per_cm3": [1e+18, 1e+19, 1e+20, 1e+21], "seebeck_coefficient_microvolt_per_K": {"300 K": [-400, -209, -65, -14], "600 K": [-500, -305, -136, -60], "900 K": [-608, -412, -230, -115]}, "seebeck_coefficient_with_scattering_by_density_of_states_microvolt_per_K": {"300 K": [-344, -159, -23, 100], "600 K": [-438, -244, -71, 60], "900 K": [-532, -335, -148, 4]}, "seebeck_coefficient_by_axis_microvolt_per_K": {"a": {"300 K": [-399, -209, -66, -23], "600 K": [-502, -308, -140, -64], "900 K": [-610, -414, -232, -113]}, "c": {"300 K": [-400, -209, -64, 0], "600 K": [-498, -303, -132, -55], "900 K": [-606, -409, -227, -116]}}, "conductivity_over_relaxation_time_1e18_per_ohm_m_s": {"300 K": [0.056, 0.55, 4.5, 10], "600 K": [0.042, 0.4, 3.1, 9.1], "900 K": [0.019, 0.19, 1.6, 7.2]}, "conductivity_over_relaxation_time_by_axis_1e18_per_ohm_m_s": {"a": {"300 K": [0.046, 0.45, 3.7, 9.8], "600 K": [0.034, 0.33, 2.6, 8.1], "900 K": [0.016, 0.16, 1.3, 6.2]}, "c": {"300 K": [0.076, 0.74, 6.1, 11], "600 K": [0.056, 0.55, 4.2, 11], "900 K": [0.026, 0.25, 2.1, 9.2]}}, "fermi_level_above_the_conduction_band_bottom_eV": {"300 K": [-0.06, 0.01, 0.14, 0.33], "600 K": [-0.18, -0.05, 0.09, 0.27], "900 K": [-0.37, -0.19, 0.0, 0.2]}, "conductivity_mass_in_electron_masses": {"300 K": [0.51, 0.52, 0.63, 2.7], "600 K": [0.68, 0.7, 0.9, 3.1], "900 K": [1.5, 1.5, 1.8, 3.9]}, "seebeck_mass_in_electron_masses": {"300 K": [0.48, 0.48, 0.48, 0.48], "600 K": [0.53, 0.53, 0.57, 1.0], "900 K": [0.81, 0.82, 0.89, 1.4]}, "highest_power_factor_over_relaxation_time_1e10_W_per_m_K2_s": {"300 K": 2.7, "600 K": 5.9, "900 K": 9.6}, "doping_at_that_power_factor_per_cm3": {"300 K": 3e+19, "600 K": 7e+19, "900 K": 4e+20}, "seebeck_coefficient_at_that_power_factor_microvolt_per_K": {"300 K": -140, "600 K": -162, "900 K": -154}, "gap_of_these_bands_eV": 2.26}, "ground_state": {"method": "r²SCAN", "program": "dft", "energy_above_hull_meV_per_atom": 0, "magnetic_order": "none"}, "notes_on_the_results": {"notes": ["The bands have a gap of 2.26 eV, against a gap of 2.30 eV without spin–orbit coupling.", "Within 0.3 eV of their bottom, the conduction bands have minima at Γ (one valley)."]}, "run_times": {"this_property": ["r²SCAN+SOC single point with band energies, 3 runs (22 atoms, 32 k-points): from 27 s (bands at 22 k-points) to 3.0 min (bands at 124 k-points) on 16 vCPUs (Intel Xeon), summing to 4.0 min.", "BoltzTraP2, band interpolation and Boltzmann transport (22 atoms, 13 bands, 129 irreducible k-points): 4 s on 4 vCPUs (Intel Xeon).", "BoltzTraP2, band interpolation and search for valleys (22 atoms, 13 bands, 129 irreducible k-points): 2 s on 4 vCPUs (Intel Xeon).", "Together these used 65 vCPU-minutes."]}}